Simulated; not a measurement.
{"formula": "BP", "space_group": "F-43m", "property": "barrier to an ion's migration", "of": {"ion": "B", "charge": 3, "mechanism": "vacancy", "path": "the easiest"}, "method": {"name": "r²SCAN in a supercell, on paths from nudged elastic bands in the learned potential PET-MAD", "program": "The DFT code, with UPET 0.3.1 and ASE 3.30 for the paths"}, "notes": ["The barrier is the least energy, above the lowest form of one isolated vacancy, at which the hops that were found join into an endless path. The energy to make the vacancy, its binding to other defects, and zero-point motion are left out.", "The potential's own values and the size corrections come from structures that the learned potential PET-MAD relaxed and DFT didn't. The potential was trained on r²SCAN, and has no notion of charge.", "Each energy has its own size correction, for the strain between the defect and its periodic copies, which the potential finds in a cell of 324 atoms. By a sum over point charges, the charge's interaction with its copies makes the barrier too high by about 2.2 eV divided by the static permittivity, which wasn't calculated.", "Fixed settings of the search for hops, unless a run says otherwise: BFGS relaxes the defect's forms to 0.015 eV/Å or for 150 steps, whichever comes first. A band starts with 5 to 9 images between its ends, and has springs of 1 eV/Å² and the improved tangent. FIRE moves it to 0.3 eV/Å or for 25 steps, and then, with its top image climbing and looser limits for the others, to 0.04 eV/Å or for 80 steps. A band that passes a resting place is split there. A top image that hasn't settled is then moved on its own, by BFGS. A hop is given up if its ends relax to other places, if over 0.12 eV/Å is left on its top image, or if an atom jumps over 2.2 Å between images. In a larger cell BFGS relaxes each form and saddle to 0.01 eV/Å or for 110 steps, with a saddle kept from moving along its band. Any band still running 120 minutes into the search is stopped, and so is any relaxation at 180 minutes.", "Fixed settings of DFT's correction of a hop: it takes up to 10 quasi-Newton steps, which start from the potential's force constants and move no atom over 0.2 Å. They end once the next is predicted to change the energy by under 0.02 eV, or 0.06 after the last that is allowed, and that change is added. A saddle whose first forces reach 0.15 eV/Å (rms) is also tested by a step off it.", "The remaining notes are on the crystal's structure and ground state.", "The gap in r²SCAN is typically 20 to 30% too narrow, by our tests."], "caution": "Some of these results are doubtful; see the notes after them.", "values": {"barrier_eV": 3.66, "path_crosses_the_crystal": "in all three directions", "hops_calculated_in_DFT": [{"between": "two B sites", "length_Å": 3.21, "direction": "along ⟨110⟩", "saddle_above_the_lowest_form_eV": 3.66}], "neighbours_of_the_moving_ion": {"at_the_limiting_saddle": "1 P at 1.86 Å, 4 more P at 2.21 to 2.31 Å and 2 B at 2.65 Å", "nearest_other_atom_there": "P at 3.09 Å", "nearest_P_there_had_they_not_moved": "1.52 Å", "nearest_P_when_it_is_on_its_lattice_site": "4 at 1.96 Å"}, "size_correction_in_the_barrier_eV": 0.07, "by_the_learned_potential_alone": {"barrier_eV": 3.77, "energies_along_the_limiting_hop_without_size_correction_eV": [0.0, 0.84, 2.61, 3.7, 2.99, 1.41, 0.0], "limiting_hop_bows_by_Å": 0.5}}, "structure": {"cell": {"a": 4.537}, "sites": [["B", "4a", 0, 0, 0], ["P", "4c", 0.25, 0.25, 0.25]], "relaxed_in": "r²SCAN", "starting_structure": "a measured one from the Crystallography Open Database"}, "ground_state": {"method": "r²SCAN", "program": "dft", "energy_above_hull_meV_per_atom": 0, "magnetic_order": "none"}, "notes_on_the_results": {"notes": ["The supercell has 54 atoms and repeats every 9.6 Å, with the crystal's lattice held. The vacancy is made by removing B³⁺, against a uniform background charge, so no polaron goes with it. B has covalent bonds here, so a real vacancy may take a lower charge.", "On the potential's vacancy and saddle, r²SCAN found forces of 0.68 eV/Å (rms). Relaxing them in r²SCAN moved atoms by up to 0.36 Å. That took 2 steps for the vacancy and 5 steps for the saddle.", "The potential's own barrier is rough, as any over 3 eV is, since a potential learns few cells that are so squeezed.", "In the supercell the potential has 3.70 eV for the saddle that limits its own easiest path, and on the same structures, with no atom moved, a second potential, PET-OMat, has 3.15 eV.", "The search follows a limited number of forms and hops, and can miss a lower path. Of 2 candidate hops, 1 was followed to a saddle."]}, "run_times": {"this_property": ["The learned potential PET-MAD, relaxations and nudged elastic bands for a vacancy's hops (53 atoms, at least 1 path, minima and saddles relaxed again with 323 atoms): 1.7 min on 16 vCPUs (Intel Xeon).", "The learned potential PET-MAD, finite-difference Hessian to precondition DFT's steps, 2 runs (53 atoms): 48 to 52 s each on 4 vCPUs (AMD EPYC).", "r²SCAN single point, 10 runs (53 atoms, 1 k-point, charged cell): 8 to 27 s each on 4 vCPUs, summing to 2.3 min.", "Together these used 43 vCPU-minutes."]}}